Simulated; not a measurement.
{"formula": "K2RhAgH6", "space_group": "P-3m1", "property": "orbital make-up of the electronic states", "method": {"name": "r²SCAN, with Löwdin's projections of the states", "program": "our DFT code", "known_error": "In our tests on 61 crystals, our DFT code and VASP agreed within 0.05 eV on a centre and 1 point on a share nine times in ten, but another choice of orbitals often changes a share by 10 to 60% of itself, and typically moves a centre by 0.1 eV, or by 0.3 for an early metal's d and 0.7 for a metal's p."}, "notes": ["Our DFT code projects the states on free atoms' orbitals, made orthogonal by Löwdin's method, and our own script averages over energy, so counts and shares are approximate.", "A shell's centre is the mean energy of the middle 80% of its filled states, over all its element's atoms, and its marks are the means around their 10% and 90% points. Its count includes its share of the bonds, so a formally empty shell has one too.", "Energies are from the valence-band top, and states are counted down to −12 eV, or −17 for K 3p. A shell may have gaps between its marks, so its centre is a mean and needn't be a level. Weight in a distant band can pull a mark far out, and the centre too.", "The shares of the highest filled and the lowest empty state are means over any states that are degenerate with them. Those within 0.3 eV can differ, since a flatter band nearby can outweigh that state.", "The remaining notes are on the crystal's structure and ground state.", "The gap in r²SCAN is typically 20 to 30% too narrow, by our tests."], "caution": "Some of these results are doubtful; see the notes after them.", "values": {"filled_shells": {"K 3p": {"electrons_per_atom": 6.0, "centre_eV": -13.17, "lower_mark_eV": -13.3, "upper_mark_eV": -13.1}, "Rh 4d": {"electrons_per_atom": 8.4, "centre_eV": -1.74, "lower_mark_eV": -4.8, "upper_mark_eV": -0.5}, "Ag 4d": {"electrons_per_atom": 9.9, "centre_eV": -2.77, "lower_mark_eV": -4.2, "upper_mark_eV": -0.9}, "H 1s": {"electrons_per_atom": 1.3, "centre_eV": -2.85, "lower_mark_eV": -5.3, "upper_mark_eV": -0.5}}, "shares_within_0.3_eV_of_the_valence_band_top_percent": {"H 1s": 59, "Ag 4d": 28, "Rh 4d": 10, "the rest": 4}, "shares_within_0.3_eV_of_the_conduction_band_bottom_percent": {"H 1s": 29, "Rh 4d": 24, "the rest": 47}, "shares_of_the_highest_filled_state_percent": {"H 1s": 68, "Ag 4d": 28, "the rest": 4}, "shares_of_the_lowest_empty_state_percent": {"H 1s": 27, "Rh 4d": 25, "the rest": 48}}, "structure": {"cell": {"a": 5.718, "c": 5.306}, "sites": [["K", "2d", "1/3", "2/3", 0.2126], ["Rh", "1a", 0, 0, 0], ["Ag", "1b", 0, 0, 0.5], ["H", "6i", 0.1385, 0.8615, 0.82]], "relaxed_in": "r²SCAN", "starting_structure": "a calculated one from the Alexandria database"}, "ground_state": {"method": "r²SCAN", "program": "our DFT code", "energy_above_hull_meV_per_atom": 14, "magnetic_order": "none"}, "notes_on_the_results": {"notes": ["The highest energy at which K 3p holds most of the states is −13.04 eV, and the next band begins 6.80 eV above that.", "The rest of the states lies in shells that aren't named, such as most elements' outer s, or in no orbital, as between the atoms. At the conduction-band bottom it is so large that the named shells are a poor description. Most metals' empty p shells aren't projected on, so their neighbours' counts and shares take in part of that weight."]}, "run_times": {"this_property": ["Our DFT code, r²SCAN single point with density of states (10 atoms, 5×5×5 k-mesh, 11×11×11 k-mesh for the density of states): 8 s on 16 vCPUs (Intel Xeon)."]}}